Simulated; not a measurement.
{"formula": "BaEu2I6", "space_group": "P-31m", "property": "magnetic ground state among collinear orders", "method": {"name": "r²SCAN+rVV10", "program": "dft", "known_error": "On compounds whose moments are Eu's in our tests, it told rightly whether a magnet has a net moment or is an antiferromagnet in 40 of 65, gave a net moment to 25 of the 51 antiferromagnets, and gave moments to all 6 that have no magnetic order. Its competing phases and elements may have used any of our builds. Put on one zero, their energies agreed within 0.13 meV per atom in nine of ten, but about one magnetic run in fifty ended in another state."}, "notes": ["The moments are spins alone, and a site's is that within a sphere whose radius is about 0.4 of its atom's shortest bond.", "The values with spin–orbit coupling rest on a further run, with no atom moved and the spins started along c. All the others leave it out.", "r²SCAN can make the volume of a compound of divalent Eu 5% too small.", "r²SCAN puts europium's filled 4f states too high, so the real gap may be much wider than r²SCAN's.", "With spin–orbit coupling a gap in r²SCAN+rVV10 is usually too narrow, so it needn't be nearer the real one than the gap without."], "caution": "Some of these results are doubtful; see the notes after them.", "values": {"magnetic_order": "ferromagnetic", "kind_of_order_is_decided_in_this_method": false, "net_moment_μB_per_formula_unit": 14.0, "magnetisation_T": 0.38, "site_moments_μB": {"Eu": 6.93}, "with_spin_orbit": {"sizes_of_spin_moments_μB": {"Eu": 6.91}, "net_spin_moment_μB_per_formula_unit": 13.96}, "without_it_on_the_same_k_points": {"sizes_of_spin_moments_μB": {"Eu": 6.93}, "net_spin_moment_μB_per_formula_unit": 14.0}, "list_of_orders": [{"order": "spins opposed in none of the Eu–Eu pairs at 4.72 Å and all at 7.37 Å", "energy_meV_per_magnetic_atom": 0.0}, {"order": "parallel spins", "energy_meV_per_magnetic_atom": 0}, {"order": "spins opposed in 1/3 of the Eu–Eu pairs at 4.72 Å and none at 7.37 Å", "energy_meV_per_magnetic_atom": 1.0}, {"order": "spins opposed in 1/3 of the Eu–Eu pairs at 4.72 Å and all at 7.37 Å", "energy_meV_per_magnetic_atom": 1.0}, {"order": "spins opposed in all of the Eu–Eu pairs at 4.72 Å and all at 7.37 Å", "energy_meV_per_magnetic_atom": 2.9}]}, "structure": {"cell": {"a": 8.18, "c": 7.37}, "sites": [["Ba", "1a", 0, 0, 0], ["Eu", "2d", "1/3", "2/3", 0.5], ["I", "6k", 0.3548, 0, 0.2489]], "relaxed_in": "r²SCAN+rVV10", "starting_structure": "a calculated one from the Alexandria database"}, "ground_state": {"method": "r²SCAN+rVV10", "program": "dft", "energy_above_hull_meV_per_atom": 57}, "notes_on_the_results": {"notes": ["By their coarse meshes of k-points, the list's energies can be several meV off.", "The magnetic order is undecided, since the lowest states are too close to rank with confidence. One of them has opposed spins and no net moment, and the values are for another.", "This is the lowest state found from nine collinear starts. The list's distances and energies, per Eu, are from rougher runs with fewer k-points, on the structure relaxed from parallel spins. With the full k-points, and relaxed only where that promised a gain, the best other state lies within 0.1 meV per Eu of it. The gap depends on the order: in r²SCAN+rVV10 and on the same k-points, another state, with opposed spins and no net moment, has a gap that is 0.10 eV wider. In the rougher runs, an opposed order at +2.9 meV per Eu has a gap in r²SCAN+rVV10 that is 0.19 eV wider than parallel spins'. The list leaves out further states, from +1.0 up."]}}